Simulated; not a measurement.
{"formula": "Sc4BiSb2", "space_group": "I-42d", "property": "plasma frequency and Fermi velocity", "method": {"name": "r²SCAN", "program": "The DFT code and BoltzTraP2 26.3.1", "known_error": "In our tests on 28 metals, its plasma frequencies missed the measured ones by 13% in the median and were mostly too high, most of all in the magnets Fe and FeSn, at 1.7 and 2.6 times the measured."}, "notes": ["BoltzTraP2 interpolated the bands from 2728 irreducible k-points. The sums over the Fermi surface are at 300 K, without spin–orbit coupling. The plasma frequency is Drude's, unscreened. All electrons are taken to have one mean free path λ, which isn't calculated. Correlations that make electrons heavier are left out.", "These are the figures of the magnetic order that is given, and can change much with that order.", "The remaining notes are on the crystal's structure and ground state.", "r²SCAN can give a metal moments that are too large, or that the real one lacks, and can choose the wrong order."], "structure": {"cell": {"a": 8.782, "c": 8.779}, "sites": [["Sc", "16e", 0.0799, 0.1694, 0.3014], ["Bi", "4a", 0, 0, 0], ["Sb", "8d", 0.373, 0.25, 0.125]], "relaxed_in": "r²SCAN", "starting_structure": "a calculated one from the Alexandria database"}, "values": {"plasma_frequency_eV": 1.0, "rms_fermi_velocity_1e5_m_per_s": 1.84, "resistivity_times_mean_free_path_1e-16_ohm_m2": 98.1, "lowest_plasma_frequency_eV": 0.99, "highest_plasma_frequency_eV": 1.01, "resistivity_times_mean_free_path_along_best_axis_1e-16_ohm_m2": 94.6, "resistivity_times_mean_free_path_along_worst_axis_1e-16_ohm_m2": 100.0, "spin_polarisation_of_current_percent": 94}, "ground_state": {"method": "r²SCAN", "program": "dft", "energy_above_hull_meV_per_atom": 32, "magnetic_order": "ferromagnetic"}, "notes_on_the_results": {"notes": ["The plasma frequency is 0.99 eV in the ab plane and 1.01 along c, with a root mean square of 1.00.", "The resistivity times λ is 100 × 10⁻¹⁶ Ω m² in the ab plane and 94.6 along c, with a harmonic mean of 98.1.", "The mean plasma frequency is 0.98 eV for the majority spin and 0.18 eV for the minority spin, which add in squares. In these sums the two spins have 0.24 and 0.03 states per eV and atom, with root-mean-square velocities of 1.92 and 0.97 × 10⁵ m/s. With one relaxation time, the current's spin polarisation is 94%, in favour of the majority spin."]}, "run_times": {"this_property": ["r²SCAN single point with band energies, 16 runs (14 atoms, 256 k-points, spin-polarised): from 23 s (bands at 30 k-points) to 2.6 min (bands at 546 k-points) on 16 vCPUs (AMD EPYC), summing to 30 min.", "BoltzTraP2, band interpolation and Boltzmann transport, 6 runs (14 atoms, 17 bands): from 4 s (163 irreducible k-points) to 89 s (2,728 irreducible k-points) on 4 vCPUs (AMD EPYC), summing to 2.2 min.", "Together these used 8.0 vCPU-hours."]}}